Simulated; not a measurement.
{"material": "amorphous Ho₀.₆Ta₀.₄O₁.₉ on GaN", "family": "amorphous insulators on GaN and silicon carbide", "design": {"channel": "GaN", "host": "Ho", "guest": "Ta", "share": 0.4, "nitrogen": 0}, "what": "one periodic stack of amorphous Ho₀.₆Ta₀.₄O₁.₉ and GaN(0001), with two interfaces", "formula": "Ga120Ho22Ta14H18N120O77", "method": "Quenched from the melt with the learned potential PET-MAD, and partly relaxed in r²SCAN (our DFT code) with the channel's inner planes held. The barriers use this stack's line-up, HSE06 edges for the channel, and dielectric-dependent PBE0 edges for the vibrating glass. The channel is two mirrored halves, whose backs are capped with hydrogen and face each other across a gap.", "check_against_measurements": {"summary": "Barriers for holes were compared with 18 photoemission values from three groups, mostly of simple oxides on GaN. A change of insulator within one group's values was 0.63 eV off, against 1.03 eV for predicting no change, but among the metal oxides alone it was hardly better than predicting no change. Barriers for electrons failed the same check (1.6 eV off, no better than no change), and oxynitrides, the interface's own dipole and the other properties are unchecked.", "properties": {"barrier for holes": {"bar": "missed, with an error in a change of 0.63 eV, where 0.5 was allowed and predicting no change gives 1.03", "least_change_taken_as_resolved": "0.65 eV"}}, "failed": {"barrier for electrons": "an error in a change of 1.63 eV, against a bar of 0.50 and 1.60 for predicting no change"}}, "known_limit": "Against 12 measured cases on GaN and SiC, ten of this method's conduction edges were within about 0.8 eV, as often high as low. MgO's was about 3 eV too low, and that of an oxide of Al and Ti 1.5 eV too high. So a change in the barrier for electrons between insulators was no better than predicting none. Where our DFT code holds a lanthanide's 4f shell in the core, it uses pslibrary's PAW files with an added f projector. That projector was set by agreement with VASP, so a repeat in VASP isn't wholly independent.", "caveats": ["The learned potential treated Ho as Y. DFT has Ho with its 4f shell in the core, so the edges leave out any 4f levels.", "By our own rule, a cell is partly crystallised if its cations' strongest Bragg peak is over half a perfect crystal's. Glassy ones have 0.15 to 0.4 of it, and some lie between.", "The hybrid's gaps of these glasses can miss those of real films by about 2 eV either way. Silica's is 9.9 eV against a measured 8.9 (Afanas'ev and Stesmans, 2000), and MgO's barriers on GaN are 2.3 eV for holes and 0.1 for electrons, against a measured 1.2 and 2.8 (Supardan and colleagues, 2019)."], "quench_ps": 13.8, "partly_crystallised": false, "strongest_bragg_peak_of_the_cations": 0.291, "barriers_ev": {"electrons": 1.764, "holes": 1.043}, "r2scan_gap_at_one_k_point_ev": 2.364, "largest_force_left_ev_angstrom": 0.054, "structure_from_learned_potential": {"lattice_angstrom": [[9.567, 5.524, 0.0], [-9.567, 5.524, 0.0], [0.0, 0.0, 45.779]], "sites_fractional": [["Ga", 0.0144, 0.5074, 0.6147], ["Ga", 0.167, 0.8379, 0.6144], ["Ga", 0.0092, 0.0141, 0.615], ["Ga", 0.1812, 0.3491, 0.6131], ["Ga", 0.343, 0.6811, 0.6106], ["Ga", 0.3451, 0.1718, 0.6132], ["Ga", 0.5102, 0.5048, 0.613], ["Ga", 0.677, 0.8373, 0.6133], ["Ga", 0.5069, 0.0072, 0.6034], ["Ga", 0.6785, 0.3432, 0.6126], ["Ga", 0.8415, 0.6774, 0.614], ["Ga", 0.8443, 0.1745, 0.6133], ["N", 0.1726, 0.6755, 0.5985], ["N", 0.3363, 0.0015, 0.5982], ["N", 0.1798, 0.1785, 0.6003], ["N", 0.3472, 0.5136, 0.5988], ["N", 0.5129, 0.8427, 0.5976], ["N", 0.5091, 0.3382, 0.5982], ["N", 0.6734, 0.671, 0.5986], ["N", 0.8406, 0.0062, 0.5991], ["N", 0.6758, 0.1746, 0.5987], ["N", 0.8467, 0.5098, 0.5999], ["N", 0.0059, 0.8454, 0.5994], ["N", 0.0097, 0.3405, 0.5989], ["Ga", 0.1661, 0.6675, 0.5563], ["Ga", 0.3307, 0.9995, 0.5552], ["Ga", 0.1678, 0.1678, 0.557], ["Ga", 0.3353, 0.5011, 0.5561], ["Ga", 0.5017, 0.8323, 0.5548], ["Ga", 0.501, 0.334, 0.5561], ["Ga", 0.6676, 0.6669, 0.5563], ["Ga", 0.8346, 0.0006, 0.5567], ["Ga", 0.6706, 0.1704, 0.5551], ["Ga", 0.8361, 0.5025, 0.557], ["Ga", 0.0003, 0.8349, 0.5569], ["Ga", 0.0016, 0.3348, 0.5565], ["N", 0.0, 0.5, 0.5422], ["N", 0.1667, 0.8333, 0.5422], ["N", 0.0, 0.0, 0.5422], ["N", 0.1667, 0.3333, 0.5422], ["N", 0.3333, 0.6667, 0.5422], ["N", 0.3333, 0.1667, 0.5422], ["N", 0.5, 0.5, 0.5422], ["N", 0.6667, 0.8333, 0.5422], ["N", 0.5, 0.0, 0.5422], ["N", 0.6667, 0.3333, 0.5422], ["N", 0.8333, 0.6667, 0.5422], ["N", 0.8333, 0.1667, 0.5422], ["Ga", 0.0, 0.5, 0.4994], ["Ga", 0.1667, 0.8333, 0.4994], ["Ga", 0.0, 0.0, 0.4994], ["Ga", 0.1667, 0.3333, 0.4994], ["Ga", 0.3333, 0.6667, 0.4994], ["Ga", 0.3333, 0.1667, 0.4994], ["Ga", 0.5, 0.5, 0.4994], ["Ga", 0.6667, 0.8333, 0.4994], ["Ga", 0.5, 0.0, 0.4994], ["Ga", 0.6667, 0.3333, 0.4994], ["Ga", 0.8333, 0.6667, 0.4994], ["Ga", 0.8333, 0.1667, 0.4994], ["N", 0.1667, 0.6667, 0.4854], ["N", 0.3333, 1.0, 0.4854], ["N", 0.1667, 0.1667, 0.4854], ["N", 0.3333, 0.5, 0.4854], ["N", 0.5, 0.8333, 0.4854], ["N", 0.5, 0.3333, 0.4854], ["N", 0.6667, 0.6667, 0.4854], ["N", 0.8333, 1.0, 0.4854], ["N", 0.6667, 0.1667, 0.4854], ["N", 0.8333, 0.5, 0.4854], ["N", 0.0, 0.8333, 0.4854], ["N", 1.0, 0.3333, 0.4854], ["Ga", 0.1667, 0.6667, 0.4427], ["Ga", 0.3333, 1.0, 0.4427], ["Ga", 0.1667, 0.1667, 0.4427], ["Ga", 0.3333, 0.5, 0.4427], ["Ga", 0.5, 0.8333, 0.4427], ["Ga", 0.5, 0.3333, 0.4427], ["Ga", 0.6667, 0.6667, 0.4427], ["Ga", 0.8333, 1.0, 0.4427], ["Ga", 0.6667, 0.1667, 0.4427], ["Ga", 0.8333, 0.5, 0.4427], ["Ga", 0.0, 0.8333, 0.4427], ["Ga", 1.0, 0.3333, 0.4427], ["N", 0.0, 0.5, 0.4287], ["N", 0.1667, 0.8333, 0.4287], ["N", 0.0, 0.0, 0.4287], ["N", 0.1667, 0.3333, 0.4287], ["N", 0.3333, 0.6667, 0.4287], ["N", 0.3333, 0.1667, 0.4287], ["N", 0.5, 0.5, 0.4287], ["N", 0.6667, 0.8333, 0.4287], ["N", 0.5, 0.0, 0.4287], ["N", 0.6667, 0.3333, 0.4287], ["N", 0.8333, 0.6667, 0.4287], ["N", 0.8333, 0.1667, 0.4287], ["Ga", 0.0, 0.5, 0.386], ["Ga", 0.1667, 0.8333, 0.386], ["Ga", 0.0, 0.0, 0.386], ["Ga", 0.1667, 0.3333, 0.386], ["Ga", 0.3333, 0.6667, 0.386], ["Ga", 0.3333, 0.1667, 0.386], ["Ga", 0.5, 0.5, 0.386], ["Ga", 0.6667, 0.8333, 0.386], ["Ga", 0.5, 0.0, 0.386], ["Ga", 0.6667, 0.3333, 0.386], ["Ga", 0.8333, 0.6667, 0.386], ["Ga", 0.8333, 0.1667, 0.386], ["N", 0.1667, 0.6667, 0.372], ["N", 0.3333, 1.0, 0.372], ["N", 0.1667, 0.1667, 0.372], ["N", 0.3333, 0.5, 0.372], ["N", 0.5, 0.8333, 0.372], ["N", 0.5, 0.3333, 0.372], ["N", 0.6667, 0.6667, 0.372], ["N", 0.8333, 1.0, 0.372], ["N", 0.6667, 0.1667, 0.372], ["N", 0.8333, 0.5, 0.372], ["N", 0.0, 0.8333, 0.372], ["N", 1.0, 0.3333, 0.372], ["H", 0.3333, 1.0, 0.3497], ["H", 0.1667, 0.1667, 0.3497], ["H", 0.3333, 0.5, 0.3497], ["H", 0.5, 0.8333, 0.3497], ["H", 0.6667, 0.6667, 0.3497], ["H", 0.6667, 0.1667, 0.3497], ["H", 0.8333, 0.5, 0.3497], ["H", 0.0, 0.8333, 0.3497], ["H", 1.0, 0.3333, 0.3497], ["Ga", 0.9869, 0.4875, 0.9964], ["Ga", 0.1615, 0.8322, 0.9982], ["Ga", 0.994, 0.9971, 0.0015], ["Ga", 0.1625, 0.3327, 0.999], ["Ga", 0.3271, 0.6595, 0.0014], ["Ga", 0.3274, 0.1629, 0.9992], ["Ga", 0.4936, 0.4931, 0.9995], ["Ga", 0.6585, 0.8264, 0.0029], ["Ga", 0.4928, 0.9941, 0.9992], ["Ga", 0.6601, 0.3313, 0.0008], ["Ga", 0.8315, 0.6634, 0.0016], ["Ga", 0.824, 0.1612, 0.0034], ["N", 0.1564, 0.6594, 0.0117], ["N", 0.3282, 0.9971, 0.0131], ["N", 0.1622, 0.1637, 0.0135], ["N", 0.3305, 0.4955, 0.0145], ["N", 0.4937, 0.8299, 0.0148], ["N", 0.4925, 0.3276, 0.0143], ["N", 0.6606, 0.6602, 0.0141], ["N", 0.8264, 0.9945, 0.0153], ["N", 0.6563, 0.1622, 0.0144], ["N", 0.8284, 0.4944, 0.0143], ["N", 0.9976, 0.8332, 0.0145], ["N", 0.9933, 0.329, 0.0137], ["Ga", 0.1642, 0.6654, 0.0555], ["Ga", 0.3326, 0.9998, 0.0561], ["Ga", 0.1669, 0.1669, 0.0564], ["Ga", 0.3335, 0.4993, 0.0568], ["Ga", 0.4991, 0.8335, 0.0571], ["Ga", 0.4989, 0.3325, 0.0567], ["Ga", 0.6658, 0.6652, 0.0569], ["Ga", 0.8329, 0.9992, 0.0576], ["Ga", 0.6645, 0.166, 0.057], ["Ga", 0.8336, 0.4989, 0.0566], ["Ga", 0.0005, 0.8336, 0.0568], ["Ga", 0.0002, 0.3342, 0.0564], ["N", 0.0, 0.5, 0.0707], ["N", 0.1667, 0.8333, 0.0707], ["N", 0.0, 0.0, 0.0707], ["N", 0.1667, 0.3333, 0.0707], ["N", 0.3333, 0.6667, 0.0707], ["N", 0.3333, 0.1667, 0.0707], ["N", 0.5, 0.5, 0.0707], ["N", 0.6667, 0.8333, 0.0707], ["N", 0.5, 0.0, 0.0707], ["N", 0.6667, 0.3333, 0.0707], ["N", 0.8333, 0.6667, 0.0707], ["N", 0.8333, 0.1667, 0.0707], ["Ga", 0.0, 0.5, 0.1135], ["Ga", 0.1667, 0.8333, 0.1135], ["Ga", 0.0, 0.0, 0.1135], ["Ga", 0.1667, 0.3333, 0.1135], ["Ga", 0.3333, 0.6667, 0.1135], ["Ga", 0.3333, 0.1667, 0.1135], ["Ga", 0.5, 0.5, 0.1135], ["Ga", 0.6667, 0.8333, 0.1135], ["Ga", 0.5, 0.0, 0.1135], ["Ga", 0.6667, 0.3333, 0.1135], ["Ga", 0.8333, 0.6667, 0.1135], ["Ga", 0.8333, 0.1667, 0.1135], ["N", 0.1667, 0.6667, 0.1275], ["N", 0.3333, 1.0, 0.1275], ["N", 0.1667, 0.1667, 0.1275], ["N", 0.3333, 0.5, 0.1275], ["N", 0.5, 0.8333, 0.1275], ["N", 0.5, 0.3333, 0.1275], ["N", 0.6667, 0.6667, 0.1275], ["N", 0.8333, 1.0, 0.1275], ["N", 0.6667, 0.1667, 0.1275], ["N", 0.8333, 0.5, 0.1275], ["N", 0.0, 0.8333, 0.1275], ["N", 1.0, 0.3333, 0.1275], ["Ga", 0.1667, 0.6667, 0.1702], ["Ga", 0.3333, 1.0, 0.1702], ["Ga", 0.1667, 0.1667, 0.1702], ["Ga", 0.3333, 0.5, 0.1702], ["Ga", 0.5, 0.8333, 0.1702], ["Ga", 0.5, 0.3333, 0.1702], ["Ga", 0.6667, 0.6667, 0.1702], ["Ga", 0.8333, 1.0, 0.1702], ["Ga", 0.6667, 0.1667, 0.1702], ["Ga", 0.8333, 0.5, 0.1702], ["Ga", 0.0, 0.8333, 0.1702], ["Ga", 1.0, 0.3333, 0.1702], ["N", 0.0, 0.5, 0.1842], ["N", 0.1667, 0.8333, 0.1842], ["N", 0.0, 0.0, 0.1842], ["N", 0.1667, 0.3333, 0.1842], ["N", 0.3333, 0.6667, 0.1842], ["N", 0.3333, 0.1667, 0.1842], ["N", 0.5, 0.5, 0.1842], ["N", 0.6667, 0.8333, 0.1842], ["N", 0.5, 0.0, 0.1842], ["N", 0.6667, 0.3333, 0.1842], ["N", 0.8333, 0.6667, 0.1842], ["N", 0.8333, 0.1667, 0.1842], ["Ga", 0.0, 0.5, 0.2269], ["Ga", 0.1667, 0.8333, 0.2269], ["Ga", 0.0, 0.0, 0.2269], ["Ga", 0.1667, 0.3333, 0.2269], ["Ga", 0.3333, 0.6667, 0.2269], ["Ga", 0.3333, 0.1667, 0.2269], ["Ga", 0.5, 0.5, 0.2269], ["Ga", 0.6667, 0.8333, 0.2269], ["Ga", 0.5, 0.0, 0.2269], ["Ga", 0.6667, 0.3333, 0.2269], ["Ga", 0.8333, 0.6667, 0.2269], ["Ga", 0.8333, 0.1667, 0.2269], ["N", 0.1667, 0.6667, 0.2409], ["N", 0.3333, 1.0, 0.2409], ["N", 0.1667, 0.1667, 0.2409], ["N", 0.3333, 0.5, 0.2409], ["N", 0.5, 0.8333, 0.2409], ["N", 0.5, 0.3333, 0.2409], ["N", 0.6667, 0.6667, 0.2409], ["N", 0.8333, 1.0, 0.2409], ["N", 0.6667, 0.1667, 0.2409], ["N", 0.8333, 0.5, 0.2409], ["N", 0.0, 0.8333, 0.2409], ["N", 1.0, 0.3333, 0.2409], ["H", 0.3333, 1.0, 0.2632], ["H", 0.1667, 0.1667, 0.2632], ["H", 0.3333, 0.5, 0.2632], ["H", 0.5, 0.8333, 0.2632], ["H", 0.6667, 0.6667, 0.2632], ["H", 0.6667, 0.1667, 0.2632], ["H", 0.8333, 0.5, 0.2632], ["H", 0.0, 0.8333, 0.2632], ["H", 1.0, 0.3333, 0.2632], ["O", 0.5373, 0.1638, 0.82], ["O", 0.6155, 0.7706, 0.7956], ["O", 0.5289, 0.4813, 0.6528], ["O", 0.9964, 0.2435, 0.8328], ["O", 0.7767, 0.1254, 0.9637], ["O", 0.3652, 0.3504, 0.7602], ["Ta", 0.0702, 0.5618, 0.8558], ["O", 0.3347, 0.0374, 0.8736], ["O", 0.9116, 0.4529, 0.7202], ["O", 0.463, 0.9571, 0.959], ["O", 0.5941, 0.463, 0.906], ["O", 0.6946, 0.3539, 0.6529], ["Ho", 0.6914, 0.6561, 0.9323], ["O", 0.5128, 0.9151, 0.7045], ["O", 0.4606, 0.8954, 0.7847], ["Ho", 0.8619, 0.7038, 0.7561], ["Ta", 0.8901, 0.0571, 0.7409], ["O", 0.7881, 0.3055, 0.7768], ["Ho", 0.7742, 0.2679, 0.9309], ["Ho", 0.8935, 0.0041, 0.8129], ["O", 0.5712, 0.6166, 0.7333], ["O", 0.8841, 0.9153, 0.7666], ["O", 0.0426, 0.702, 0.7637], ["Ta", 0.4991, 0.3211, 0.9338], ["O", 0.8503, 0.785, 0.8243], ["Ho", 0.702, 0.9985, 0.68], ["O", 0.1016, 0.4603, 0.7839], ["Ta", 0.2217, 0.1207, 0.8675], ["Ta", 0.2491, 0.5766, 0.6763], ["O", 0.7532, 0.8941, 0.7151], ["O", 0.6349, 0.9711, 0.9153], ["O", 0.5359, 0.9079, 0.8581], ["O", 0.0778, 0.0145, 0.8416], ["Ho", 0.6653, 0.6676, 0.6859], ["O", 0.5406, 0.1859, 0.9137], ["Ho", 0.5527, 0.8213, 0.7431], ["O", 0.9453, 0.4606, 0.9559], ["O", 0.6781, 0.5473, 0.7848], ["Ta", 0.6442, 0.8606, 0.88], ["O", 0.8291, 0.0093, 0.8632], ["O", 0.8553, 0.1739, 0.7112], ["O", 0.1852, 0.432, 0.7114], ["Ho", 0.1089, 0.5775, 0.7432], ["O", 0.746, 0.1007, 0.8123], ["Ho", 0.3036, 0.9903, 0.9244], ["O", 0.1619, 0.862, 0.6537], ["Ta", 0.4473, 0.8019, 0.9354], ["O", 0.6597, 0.8273, 0.9611], ["Ta", 0.9379, 0.3215, 0.7992], ["O", 0.8028, 0.8712, 0.9098], ["Ho", 0.9325, 0.8189, 0.8728], ["O", 0.1654, 0.3405, 0.9603], ["O", 0.2437, 0.629, 0.8403], ["O", 0.3855, 0.3367, 0.7029], ["Ta", 0.3792, 0.4821, 0.7305], ["O", 0.8461, 0.6692, 0.9623], ["O", 0.5213, 0.1851, 0.7634], ["Ho", 0.7211, 0.2642, 0.73], ["O", 0.6454, 0.7079, 0.861], ["O", 0.3498, 0.2653, 0.8421], ["Ho", 0.8856, 0.5429, 0.6804], ["O", 0.0213, 0.0552, 0.6546], ["O", 0.3057, 0.7953, 0.9135], ["O", 0.2216, 0.9742, 0.7117], ["O", 0.0592, 0.711, 0.8696], ["O", 0.6933, 0.0508, 0.754], ["Ho", 0.0343, 0.9086, 0.685], ["Ho", 0.1423, 0.1932, 0.9308], ["O", 0.6705, 0.826, 0.6532], ["O", 0.514, 0.7055, 0.9078], ["O", 0.348, 0.7283, 0.6498], ["O", 0.1552, 0.8451, 0.9582], ["O", 0.9621, 0.1776, 0.7751], ["O", 0.9329, 0.4526, 0.8282], ["O", 0.1144, 0.9912, 0.9024], ["Ho", 0.498, 0.3333, 0.8023], ["O", 0.329, 0.1697, 0.9571], ["Ho", 0.5564, 0.1147, 0.8655], ["O", 0.3437, 0.265, 0.9043], ["Ho", 0.4646, 0.4634, 0.8681], ["O", 0.4463, 0.5349, 0.8216], ["O", 0.6239, 0.4727, 0.8394], ["Ho", 0.3526, 0.1667, 0.7334], ["O", 0.2077, 0.6905, 0.7006], ["Ta", 0.5278, 0.3275, 0.6752], ["O", 0.5139, 0.175, 0.7018], ["O", 0.1231, 0.2281, 0.8816], ["Ho", 0.376, 0.6671, 0.8028], ["Ho", 0.0401, 0.2379, 0.6809], ["O", 0.6707, 0.4561, 0.7012], ["O", 0.3524, 0.6607, 0.9618], ["Ho", 0.0051, 0.661, 0.9344], ["Ta", 0.6606, 0.6466, 0.8167], ["O", 0.7785, 0.2288, 0.8809], ["O", 0.8828, 0.7237, 0.7088], ["O", 0.3952, 0.1644, 0.6514], ["O", 0.0488, 0.5214, 0.6549], ["O", 0.8454, 0.6924, 0.6538], ["O", 0.4242, 0.6071, 0.6918], ["O", 0.0464, 0.096, 0.7173], ["O", 0.5118, 0.4732, 0.9593], ["O", 0.9678, 0.0149, 0.9606], ["Ta", 0.9455, 0.2185, 0.8733], ["Ta", 0.5969, 0.084, 0.7889], ["O", 0.8578, 0.6617, 0.9056], ["O", 0.8468, 0.1787, 0.6529], ["O", 0.3484, 0.6186, 0.7539], ["O", 0.2034, 0.4013, 0.6524], ["Ta", 0.8073, 0.9934, 0.9408], ["Ho", 0.342, 0.9259, 0.6835], ["O", 0.6438, 0.3216, 0.9601], ["O", 0.9201, 0.1611, 0.9168], ["O", 0.0403, 0.4266, 0.8844]]}, "structure_after_r2scan": {"lattice_angstrom": [[9.567, 5.524, 0.0], [-9.567, 5.524, 0.0], [0.0, 0.0, 45.779]], "sites_fractional": [["Ga", 0.0097, 0.5031, 0.6151], ["Ga", 0.164, 0.8348, 0.6144], ["Ga", 0.0054, 0.0096, 0.6147], ["Ga", 0.1758, 0.3437, 0.6127], ["Ga", 0.3385, 0.6771, 0.6117], ["Ga", 0.3412, 0.1705, 0.6128], ["Ga", 0.5069, 0.5018, 0.6133], ["Ga", 0.6737, 0.8338, 0.6136], ["Ga", 0.5034, 0.0051, 0.604], ["Ga", 0.6747, 0.3406, 0.613], ["Ga", 0.8384, 0.6742, 0.6144], ["Ga", 0.8396, 0.1695, 0.6137], ["N", 0.1693, 0.6718, 0.5988], ["N", 0.3331, 0.9997, 0.5983], ["N", 0.1754, 0.175, 0.5999], ["N", 0.343, 0.5102, 0.5993], ["N", 0.5082, 0.8393, 0.5984], ["N", 0.5068, 0.3366, 0.598], ["N", 0.6704, 0.6681, 0.5988], ["N", 0.8369, 0.0024, 0.599], ["N", 0.6728, 0.1722, 0.5989], ["N", 0.8434, 0.5071, 0.6001], ["N", 0.0031, 0.8419, 0.5993], ["N", 0.005, 0.3363, 0.5991], ["Ga", 0.1658, 0.667, 0.5566], ["Ga", 0.3304, 0.9994, 0.5554], ["Ga", 0.1671, 0.1675, 0.5569], ["Ga", 0.335, 0.5009, 0.5565], ["Ga", 0.5014, 0.832, 0.5553], ["Ga", 0.501, 0.3341, 0.5562], ["Ga", 0.6674, 0.6664, 0.5566], ["Ga", 0.8342, 0.0001, 0.5568], ["Ga", 0.6701, 0.17, 0.5555], ["Ga", 0.8358, 0.5022, 0.5572], ["Ga", 0.9997, 0.8345, 0.557], ["Ga", 0.0008, 0.3343, 0.5566], ["N", 0.0, 0.5, 0.5422], ["N", 0.1667, 0.8333, 0.5422], ["N", 0.0, 0.0, 0.5422], ["N", 0.1667, 0.3333, 0.5422], ["N", 0.3333, 0.6667, 0.5422], ["N", 0.3333, 0.1667, 0.5422], ["N", 0.5, 0.5, 0.5422], ["N", 0.6667, 0.8333, 0.5422], ["N", 0.5, 0.0, 0.5422], ["N", 0.6667, 0.3333, 0.5422], ["N", 0.8333, 0.6667, 0.5422], ["N", 0.8333, 0.1667, 0.5422], ["Ga", 0.0, 0.5, 0.4994], ["Ga", 0.1667, 0.8333, 0.4994], ["Ga", 0.0, 0.0, 0.4994], ["Ga", 0.1667, 0.3333, 0.4994], ["Ga", 0.3333, 0.6667, 0.4994], ["Ga", 0.3333, 0.1667, 0.4994], ["Ga", 0.5, 0.5, 0.4994], ["Ga", 0.6667, 0.8333, 0.4994], ["Ga", 0.5, 0.0, 0.4994], ["Ga", 0.6667, 0.3333, 0.4994], ["Ga", 0.8333, 0.6667, 0.4994], ["Ga", 0.8333, 0.1667, 0.4994], ["N", 0.1667, 0.6667, 0.4854], ["N", 0.3333, 1.0, 0.4854], ["N", 0.1667, 0.1667, 0.4854], ["N", 0.3333, 0.5, 0.4854], ["N", 0.5, 0.8333, 0.4854], ["N", 0.5, 0.3333, 0.4854], ["N", 0.6667, 0.6667, 0.4854], ["N", 0.8333, 1.0, 0.4854], ["N", 0.6667, 0.1667, 0.4854], ["N", 0.8333, 0.5, 0.4854], ["N", 0.0, 0.8333, 0.4854], ["N", 1.0, 0.3333, 0.4854], ["Ga", 0.1667, 0.6667, 0.4427], ["Ga", 0.3333, 1.0, 0.4427], ["Ga", 0.1667, 0.1667, 0.4427], ["Ga", 0.3333, 0.5, 0.4427], ["Ga", 0.5, 0.8333, 0.4427], ["Ga", 0.5, 0.3333, 0.4427], ["Ga", 0.6667, 0.6667, 0.4427], ["Ga", 0.8333, 1.0, 0.4427], ["Ga", 0.6667, 0.1667, 0.4427], ["Ga", 0.8333, 0.5, 0.4427], ["Ga", 0.0, 0.8333, 0.4427], ["Ga", 1.0, 0.3333, 0.4427], ["N", 0.0, 0.5, 0.4287], ["N", 0.1667, 0.8333, 0.4287], ["N", 0.0, 0.0, 0.4287], ["N", 0.1667, 0.3333, 0.4287], ["N", 0.3333, 0.6667, 0.4287], ["N", 0.3333, 0.1667, 0.4287], ["N", 0.5, 0.5, 0.4287], ["N", 0.6667, 0.8333, 0.4287], ["N", 0.5, 0.0, 0.4287], ["N", 0.6667, 0.3333, 0.4287], ["N", 0.8333, 0.6667, 0.4287], ["N", 0.8333, 0.1667, 0.4287], ["Ga", 0.0, 0.5, 0.386], ["Ga", 0.1667, 0.8333, 0.386], ["Ga", 0.0, 0.0, 0.386], ["Ga", 0.1667, 0.3333, 0.386], ["Ga", 0.3333, 0.6667, 0.386], ["Ga", 0.3333, 0.1667, 0.386], ["Ga", 0.5, 0.5, 0.386], ["Ga", 0.6667, 0.8333, 0.386], ["Ga", 0.5, 0.0, 0.386], ["Ga", 0.6667, 0.3333, 0.386], ["Ga", 0.8333, 0.6667, 0.386], ["Ga", 0.8333, 0.1667, 0.386], ["N", 0.1667, 0.6667, 0.372], ["N", 0.3333, 1.0, 0.372], ["N", 0.1667, 0.1667, 0.372], ["N", 0.3333, 0.5, 0.372], ["N", 0.5, 0.8333, 0.372], ["N", 0.5, 0.3333, 0.372], ["N", 0.6667, 0.6667, 0.372], ["N", 0.8333, 1.0, 0.372], ["N", 0.6667, 0.1667, 0.372], ["N", 0.8333, 0.5, 0.372], ["N", 0.0, 0.8333, 0.372], ["N", 1.0, 0.3333, 0.372], ["H", 0.3333, 1.0, 0.3497], ["H", 0.1667, 0.1667, 0.3497], ["H", 0.3333, 0.5, 0.3497], ["H", 0.5, 0.8333, 0.3497], ["H", 0.6667, 0.6667, 0.3497], ["H", 0.6667, 0.1667, 0.3497], ["H", 0.8333, 0.5, 0.3497], ["H", 0.0, 0.8333, 0.3497], ["H", 1.0, 0.3333, 0.3497], ["Ga", 0.9875, 0.487, 0.9963], ["Ga", 0.1629, 0.832, 0.998], ["Ga", 0.9956, 0.9971, 0.0012], ["Ga", 0.1641, 0.332, 0.9986], ["Ga", 0.3284, 0.6596, 0.0013], ["Ga", 0.3286, 0.1626, 0.999], ["Ga", 0.4948, 0.4926, 0.9993], ["Ga", 0.6598, 0.8266, 0.0027], ["Ga", 0.4943, 0.9941, 0.9991], ["Ga", 0.6612, 0.331, 0.0006], ["Ga", 0.8316, 0.6633, 0.0017], ["Ga", 0.8255, 0.1609, 0.003], ["N", 0.1574, 0.6591, 0.0116], ["N", 0.3294, 0.9969, 0.0131], ["N", 0.1636, 0.1632, 0.0135], ["N", 0.3316, 0.4954, 0.0143], ["N", 0.495, 0.83, 0.0148], ["N", 0.4935, 0.3272, 0.0142], ["N", 0.6612, 0.6601, 0.0142], ["N", 0.8281, 0.9944, 0.0152], ["N", 0.6581, 0.1622, 0.0143], ["N", 0.8293, 0.4943, 0.0142], ["N", 0.9987, 0.8329, 0.0143], ["N", 0.995, 0.3289, 0.0134], ["Ga", 0.1643, 0.6653, 0.0554], ["Ga", 0.3328, 0.9998, 0.056], ["Ga", 0.167, 0.1668, 0.0562], ["Ga", 0.3335, 0.4991, 0.0566], ["Ga", 0.4992, 0.8335, 0.057], ["Ga", 0.4989, 0.3325, 0.0566], ["Ga", 0.6656, 0.6651, 0.0568], ["Ga", 0.8332, 0.9993, 0.0575], ["Ga", 0.6646, 0.166, 0.0568], ["Ga", 0.8335, 0.4989, 0.0565], ["Ga", 0.0006, 0.8337, 0.0567], ["Ga", 0.0004, 0.3342, 0.0562], ["N", 0.0, 0.5, 0.0707], ["N", 0.1667, 0.8333, 0.0707], ["N", 0.0, 0.0, 0.0707], ["N", 0.1667, 0.3333, 0.0707], ["N", 0.3333, 0.6667, 0.0707], ["N", 0.3333, 0.1667, 0.0707], ["N", 0.5, 0.5, 0.0707], ["N", 0.6667, 0.8333, 0.0707], ["N", 0.5, 0.0, 0.0707], ["N", 0.6667, 0.3333, 0.0707], ["N", 0.8333, 0.6667, 0.0707], ["N", 0.8333, 0.1667, 0.0707], ["Ga", 0.0, 0.5, 0.1135], ["Ga", 0.1667, 0.8333, 0.1135], ["Ga", 0.0, 0.0, 0.1135], ["Ga", 0.1667, 0.3333, 0.1135], ["Ga", 0.3333, 0.6667, 0.1135], ["Ga", 0.3333, 0.1667, 0.1135], ["Ga", 0.5, 0.5, 0.1135], ["Ga", 0.6667, 0.8333, 0.1135], ["Ga", 0.5, 0.0, 0.1135], ["Ga", 0.6667, 0.3333, 0.1135], ["Ga", 0.8333, 0.6667, 0.1135], ["Ga", 0.8333, 0.1667, 0.1135], ["N", 0.1667, 0.6667, 0.1275], ["N", 0.3333, 1.0, 0.1275], ["N", 0.1667, 0.1667, 0.1275], ["N", 0.3333, 0.5, 0.1275], ["N", 0.5, 0.8333, 0.1275], ["N", 0.5, 0.3333, 0.1275], ["N", 0.6667, 0.6667, 0.1275], ["N", 0.8333, 1.0, 0.1275], ["N", 0.6667, 0.1667, 0.1275], ["N", 0.8333, 0.5, 0.1275], ["N", 0.0, 0.8333, 0.1275], ["N", 1.0, 0.3333, 0.1275], ["Ga", 0.1667, 0.6667, 0.1702], ["Ga", 0.3333, 1.0, 0.1702], ["Ga", 0.1667, 0.1667, 0.1702], ["Ga", 0.3333, 0.5, 0.1702], ["Ga", 0.5, 0.8333, 0.1702], ["Ga", 0.5, 0.3333, 0.1702], ["Ga", 0.6667, 0.6667, 0.1702], ["Ga", 0.8333, 1.0, 0.1702], ["Ga", 0.6667, 0.1667, 0.1702], ["Ga", 0.8333, 0.5, 0.1702], ["Ga", 0.0, 0.8333, 0.1702], ["Ga", 1.0, 0.3333, 0.1702], ["N", 0.0, 0.5, 0.1842], ["N", 0.1667, 0.8333, 0.1842], ["N", 0.0, 0.0, 0.1842], ["N", 0.1667, 0.3333, 0.1842], ["N", 0.3333, 0.6667, 0.1842], ["N", 0.3333, 0.1667, 0.1842], ["N", 0.5, 0.5, 0.1842], ["N", 0.6667, 0.8333, 0.1842], ["N", 0.5, 0.0, 0.1842], ["N", 0.6667, 0.3333, 0.1842], ["N", 0.8333, 0.6667, 0.1842], ["N", 0.8333, 0.1667, 0.1842], ["Ga", 0.0, 0.5, 0.2269], ["Ga", 0.1667, 0.8333, 0.2269], ["Ga", 0.0, 0.0, 0.2269], ["Ga", 0.1667, 0.3333, 0.2269], ["Ga", 0.3333, 0.6667, 0.2269], ["Ga", 0.3333, 0.1667, 0.2269], ["Ga", 0.5, 0.5, 0.2269], ["Ga", 0.6667, 0.8333, 0.2269], ["Ga", 0.5, 0.0, 0.2269], ["Ga", 0.6667, 0.3333, 0.2269], ["Ga", 0.8333, 0.6667, 0.2269], ["Ga", 0.8333, 0.1667, 0.2269], ["N", 0.1667, 0.6667, 0.2409], ["N", 0.3333, 1.0, 0.2409], ["N", 0.1667, 0.1667, 0.2409], ["N", 0.3333, 0.5, 0.2409], ["N", 0.5, 0.8333, 0.2409], ["N", 0.5, 0.3333, 0.2409], ["N", 0.6667, 0.6667, 0.2409], ["N", 0.8333, 1.0, 0.2409], ["N", 0.6667, 0.1667, 0.2409], ["N", 0.8333, 0.5, 0.2409], ["N", 0.0, 0.8333, 0.2409], ["N", 1.0, 0.3333, 0.2409], ["H", 0.3333, 1.0, 0.2632], ["H", 0.1667, 0.1667, 0.2632], ["H", 0.3333, 0.5, 0.2632], ["H", 0.5, 0.8333, 0.2632], ["H", 0.6667, 0.6667, 0.2632], ["H", 0.6667, 0.1667, 0.2632], ["H", 0.8333, 0.5, 0.2632], ["H", 0.0, 0.8333, 0.2632], ["H", 1.0, 0.3333, 0.2632], ["O", 0.5426, 0.1563, 0.8206], ["O", 0.5996, 0.7474, 0.7921], ["O", 0.5246, 0.4804, 0.6529], ["O", 0.9948, 0.2315, 0.8323], ["O", 0.7819, 0.1258, 0.9635], ["O", 0.3644, 0.3379, 0.7604], ["Ta", 0.0591, 0.5542, 0.8537], ["O", 0.3388, 0.0339, 0.874], ["O", 0.8938, 0.4363, 0.7204], ["O", 0.467, 0.9588, 0.959], ["O", 0.5921, 0.4609, 0.906], ["O", 0.6894, 0.35, 0.6531], ["Ho", 0.6883, 0.6534, 0.9317], ["O", 0.504, 0.9057, 0.706], ["O", 0.454, 0.8796, 0.7856], ["Ho", 0.8526, 0.6872, 0.7552], ["Ta", 0.8805, 0.0383, 0.741], ["O", 0.778, 0.2855, 0.7766], ["Ho", 0.7728, 0.2629, 0.931], ["Ho", 0.8993, 0.9989, 0.813], ["O", 0.5618, 0.6035, 0.7335], ["O", 0.8796, 0.8994, 0.7666], ["O", 0.0285, 0.6791, 0.7637], ["Ta", 0.4996, 0.3177, 0.9337], ["O", 0.8392, 0.7801, 0.8245], ["Ho", 0.6893, 0.9844, 0.6808], ["O", 0.0925, 0.4436, 0.7837], ["Ta", 0.2232, 0.1133, 0.8671], ["Ta", 0.2361, 0.5531, 0.6768], ["O", 0.7392, 0.8767, 0.7148], ["O", 0.6401, 0.9713, 0.9153], ["O", 0.538, 0.9064, 0.8585], ["O", 0.0784, 0.005, 0.8413], ["Ho", 0.6611, 0.6613, 0.6861], ["O", 0.5442, 0.1843, 0.9138], ["Ho", 0.5437, 0.8037, 0.7436], ["O", 0.9435, 0.4588, 0.9559], ["O", 0.6724, 0.5359, 0.7848], ["Ta", 0.647, 0.8573, 0.8796], ["O", 0.8314, 0.0031, 0.8629], ["O", 0.8445, 0.1562, 0.7112], ["O", 0.1724, 0.4128, 0.7111], ["Ho", 0.0916, 0.5541, 0.7432], ["O", 0.746, 0.0868, 0.8118], ["Ho", 0.305, 0.9874, 0.9244], ["O", 0.1578, 0.8528, 0.6538], ["Ta", 0.4516, 0.803, 0.9355], ["O", 0.6618, 0.8269, 0.9612], ["Ta", 0.9291, 0.3041, 0.7992], ["O", 0.8046, 0.8679, 0.9097], ["Ho", 0.9291, 0.8153, 0.8727], ["O", 0.1706, 0.3341, 0.9599], ["O", 0.2294, 0.6283, 0.8369], ["O", 0.3764, 0.3242, 0.7033], ["Ta", 0.3721, 0.4672, 0.7309], ["O", 0.8426, 0.6674, 0.9624], ["O", 0.5143, 0.1662, 0.7639], ["Ho", 0.7132, 0.2417, 0.7303], ["O", 0.642, 0.7011, 0.8612], ["O", 0.3526, 0.2568, 0.8414], ["Ho", 0.8756, 0.5345, 0.6809], ["O", 0.0155, 0.0446, 0.6544], ["O", 0.3139, 0.7999, 0.9129], ["O", 0.2168, 0.9623, 0.7117], ["O", 0.0436, 0.7002, 0.8676], ["O", 0.6874, 0.0315, 0.7546], ["Ho", 0.0311, 0.9, 0.6847], ["Ho", 0.1437, 0.1869, 0.9302], ["O", 0.6626, 0.818, 0.6533], ["O", 0.519, 0.7066, 0.9086], ["O", 0.3361, 0.7129, 0.6513], ["O", 0.1558, 0.8423, 0.958], ["O", 0.9573, 0.1627, 0.7743], ["O", 0.9194, 0.4341, 0.8274], ["O", 0.1156, 0.9841, 0.9021], ["Ho", 0.5028, 0.3213, 0.8022], ["O", 0.3298, 0.166, 0.9569], ["Ho", 0.5586, 0.1096, 0.8661], ["O", 0.3445, 0.2573, 0.9041], ["Ho", 0.4646, 0.4536, 0.8675], ["O", 0.4412, 0.5347, 0.8242], ["O", 0.62, 0.4652, 0.8386], ["Ho", 0.3522, 0.1544, 0.733], ["O", 0.19, 0.6673, 0.7016], ["Ta", 0.5212, 0.3232, 0.6754], ["O", 0.5181, 0.1798, 0.7027], ["O", 0.1254, 0.2207, 0.8811], ["Ho", 0.3629, 0.6502, 0.8014], ["Ho", 0.0264, 0.2186, 0.6808], ["O", 0.6639, 0.4642, 0.6999], ["O", 0.3542, 0.6619, 0.9618], ["Ho", 0.9983, 0.659, 0.9354], ["Ta", 0.6517, 0.6383, 0.816], ["O", 0.7808, 0.2241, 0.8813], ["O", 0.8816, 0.7167, 0.7087], ["O", 0.3865, 0.1704, 0.6511], ["O", 0.0378, 0.5097, 0.6552], ["O", 0.8428, 0.6885, 0.6542], ["O", 0.4128, 0.593, 0.6924], ["O", 0.0331, 0.0775, 0.7162], ["O", 0.5147, 0.4714, 0.9593], ["O", 0.9714, 0.0128, 0.9604], ["Ta", 0.9486, 0.2156, 0.8732], ["Ta", 0.5919, 0.0678, 0.7892], ["O", 0.8554, 0.6595, 0.9059], ["O", 0.8363, 0.1627, 0.6533], ["O", 0.3352, 0.6021, 0.7534], ["O", 0.1906, 0.3847, 0.6525], ["Ta", 0.8103, 0.9913, 0.9404], ["Ho", 0.3177, 0.882, 0.6858], ["O", 0.6447, 0.3176, 0.9601], ["O", 0.9254, 0.1584, 0.9164], ["O", 0.0445, 0.4219, 0.8819]]}, "definitions": "The barrier for holes is the channel's valence edge less the insulator's, and that for electrons is the insulator's conduction edge less the channel's. By our own rule, the glass's valence edge passes over one filled level for every 20 anions, which in oxides usually puts it 0.2 to 0.7 eV under the highest, and with nitrogen can put it further. Its conduction edge passes over up to as many empty levels that are spread over fewer than ten atoms.", "run_times": ["r²SCAN and HSE06 on the channel's crystal in our DFT code (4 atoms): 11 s on 16 vCPUs (Intel Xeon).", "melt, quench and vibrations of the glass with PET-MAD, 6 runs (99 atoms): 1,888 to 2,299 s each on 4 vCPUs (AMD EPYC).", "r²SCAN relaxation of the glass in our DFT code, 6 runs (99 atoms): 182 to 586 s each on 16 vCPUs (Intel Xeon).", "levels of the glass in our DFT code, once with HSE06 and twice with dielectric-dependent PBE0, 6 runs (99 atoms): 315 to 493 s each on 16 vCPUs (Intel Xeon).", "melt and quench of the insulator on the channel with PET-MAD, 10 runs (281 atoms): 806 to 1,570 s each on 16 vCPUs (AMD EPYC, Intel Xeon).", "r²SCAN relaxation of the stack in our DFT code, 10 runs (371 atoms): 533 to 1,137 s each on 16 vCPUs (Intel Xeon)."]}